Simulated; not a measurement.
{"material": "amorphous Si₅₁Al₄₉ oxynitride with 31% N", "nominal_atomic_percent": {"Al": 19.45, "N": 18.7, "O": 41.61, "Si": 20.24}, "how_its_cells_were_made": "The learned potential PET-MAD-S 1.6 cooled 6 melts of about 100 atoms (starting temperature 3700 to 4300 K) at 82 to 94 K/ps, with its pressure corrected to DFT's, to 45% of their starting temperature, and then to 300 K in a few ps. VASP, in r²SCAN+rVV10 without spin, then relaxed each glass's atoms and volume at 0 K. Springs kept the hot anions from pairing. So fast a quench leaves more disorder than a real glass has, and the composition may really crystallise or unmix.", "cell": "Number 6 of 6. One cell's values scatter about the glass's.", "atoms_in_the_cell": {"Al": 19, "N": 19, "O": 40, "Si": 20}, "structure": {"method": "A learned potential's quench, last relaxed in r²SCAN+rVV10 by our DFT code.", "cubic_cell_side_angstrom": 10.442, "positions_angstrom": {"Al": [[0.37, 4.98, 3.51], [5.91, 0.73, 5.51], [4.57, 10.03, 7.52], [9.53, 10.28, 2.4], [8.38, 4.36, 1.63], [4.37, 6.21, 5.56], [1.58, 8.87, 2.02], [1.76, 9.05, 7.83], [6.58, 9.16, 9.73], [2.83, 1.72, 8.75], [1.63, 6.68, 5.57], [2.18, 6.63, 10.25], [4.7, 3.34, 4.59], [2.19, 2.93, 3.03], [0.85, 9.55, 4.85], [5.79, 3.7, 7.09], [10.39, 1.82, 4.49], [5.89, 10.39, 2.67], [9.39, 8.48, 7.76]], "N": [[6.26, 2.61, 5.32], [1.83, 10.01, 0.61], [4.75, 4.0, 0.56], [9.76, 5.44, 2.11], [4.31, 4.37, 6.13], [4.04, 1.29, 10.12], [3.04, 6.58, 4.38], [9.74, 4.4, 7.87], [1.72, 7.05, 1.58], [7.03, 0.48, 9.85], [5.07, 8.77, 8.81], [6.7, 10.01, 4.35], [9.06, 2.48, 5.62], [1.78, 5.29, 6.89], [4.15, 0.33, 5.9], [3.22, 2.37, 4.36], [5.75, 1.76, 2.05], [8.5, 1.79, 8.35], [8.24, 2.72, 0.69]], "O": [[3.05, 1.96, 1.74], [1.18, 5.42, 9.59], [0.08, 1.18, 2.85], [4.28, 6.3, 1.9], [7.96, 6.47, 6.79], [7.91, 5.81, 9.39], [8.67, 9.26, 6.43], [7.54, 3.99, 7.23], [3.9, 6.21, 9.69], [1.32, 8.46, 6.21], [2.14, 4.7, 2.62], [10.19, 8.59, 2.08], [0.27, 9.58, 8.64], [2.45, 7.88, 8.96], [5.61, 4.95, 8.39], [6.9, 5.28, 1.62], [4.35, 9.92, 1.83], [7.83, 0.34, 2.13], [8.08, 8.4, 8.91], [6.36, 0.13, 7.2], [6.99, 7.95, 0.55], [5.05, 4.3, 3.24], [8.01, 2.98, 3.13], [1.17, 1.61, 9.34], [10.3, 6.97, 7.87], [9.67, 7.23, 0.14], [2.86, 10.4, 8.07], [0.29, 6.3, 4.58], [3.95, 7.16, 7.0], [2.55, 2.38, 6.97], [1.22, 0.79, 5.43], [9.55, 9.81, 4.23], [1.95, 9.31, 3.59], [8.16, 7.62, 4.42], [5.66, 2.31, 8.15], [0.67, 3.33, 3.96], [3.29, 3.76, 8.7], [9.67, 0.41, 0.24], [5.97, 6.47, 5.08], [7.99, 4.87, 4.69]], "Si": [[5.34, 5.04, 1.87], [8.98, 2.99, 7.25], [0.58, 5.5, 8.09], [4.07, 7.49, 8.55], [7.41, 1.94, 1.95], [8.47, 1.42, 10.05], [4.49, 4.64, 9.46], [2.89, 6.18, 2.77], [3.29, 0.36, 0.93], [6.83, 1.21, 8.34], [4.58, 2.35, 0.95], [0.68, 0.2, 9.93], [2.91, 4.06, 7.03], [7.53, 6.36, 5.19], [8.13, 7.25, 10.1], [8.29, 5.34, 7.89], [10.3, 6.94, 1.61], [8.13, 9.2, 4.9], [2.85, 1.34, 5.59], [7.76, 3.24, 4.77]]}}, "density": {"method": "The volume that VASP's r²SCAN+rVV10 gave after the learned potential's quench.", "known_error": "It was 4% from the measured density (root mean square) in 45 oxide glasses and dense films.", "g_per_cm3": 2.89}, "thermal_conductivity": {"method": "Calculated by the harmonic theory of Allen and Feldman, in r²SCAN+rVV10 without spin, by our plane-wave PAW DFT code. That relaxed the cell's atoms again at its volume, to 0.003 eV/Å, and found its force constants by perturbation theory, at 500 eV and Γ. They were interpolated to 4×4×4 wavevectors, with the long-ranged forces of the Born charges. A mode's diffusivity sums its couplings to the others by the heat flux, and we gave that sum's delta function a Gaussian's standard deviation of 1.6 meV, which is four spacings of the lower half of the modes. The modes have Bose–Einstein statistics, and the structure is frozen at every temperature. Anharmonicity, the long free paths of sound waves, any electrons' heat and a film's interfaces are left out.", "known_error": "It usually reads low, and it failed its check on films. For about 55 bulk oxide glasses at room temperature, it gave a median 0.8 of the measured value, and 0.65 to 1.1 for eight in ten. About a quarter of those were measured as diffusivities, which we multiplied by our own heat capacities. For 19 oxide and nitride films the median was 0.8 too, but that range was 0.5 to 1.6, and it predicted the changes between one laboratory's films no better than assuming none. In–Zn and In–Ga–Zn oxides read 0.45 to 0.75, and no oxide of Hf or Zr could be checked. Other temperatures are nearly unchecked, and the cold values can be much lower still, as Si₃N₄'s was at 100 K.", "at_300_k_w_per_m_k": 1.2, "along_x_y_and_z_at_300_k_w_per_m_k": [1.27, 1.2, 1.14], "by_temperature_w_per_m_k": {"100 K": 0.475, "150 K": 0.743, "200 K": 0.944, "250 K": 1.09, "300 K": 1.2, "400 K": 1.35, "500 K": 1.44, "600 K": 1.5}}, "dielectric_response": {"method": "Perturbation theory in r²SCAN+rVV10 by our DFT code, on a shifted 2×2×2 mesh, with the ions' part from the harmonic modes at Γ. One soft mode can dominate that part in a cell.", "known_error": "These weren't themselves checked against measurements. In 356 oxide cells both constants were a median 2% above those of a method in VASP, whose static constant erred by about 25% against measured oxides. That one was 1.6 to 1.8 times too high for five of nine films with much La or Zr, and only 0.4 to 0.6 of the four highest measured constants, those of Nb₂O₅, SrTa₂O₆, LaLuO₃ and a bismuth borate.", "electronic_dielectric_constant": 3.05, "static_dielectric_constant": 7.85, "mean_born_charges_e": {"Al": 2.76, "N": -2.15, "O": -1.86, "Si": 3.16}}, "run_times": ["r²SCAN+rVV10 relaxation, perturbation theory with a field and Allen–Feldman sums in our DFT code (98 atoms): 406 s on 16 vCPUs (AMD EPYC)."]}